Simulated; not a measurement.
{"property": "binding of a point defect to a dislocation", "host": "BAs", "host_structure": "zinc-blende", "dislocation": "30° Shockley partial", "burgers_vector": "1/6⟨112⟩, 1.95 Å long", "line": "⟨110⟩", "glide_plane": "{111}", "core": "As core", "form": "glide set, with its core atoms paired along the line", "defect": "In in place of B", "series": ["Substitutes for B, and its vacancy, at the 30° Shockley partial (As core) in BAs, by defect", "In in place of B at the dislocations of BAs, by dislocation"], "definition": "The defect's energy in the perfect crystal less that at its best place found at the core, each over the same cell without it, so that a positive value means attraction. The defect is defined by the atoms added and removed, and may take any shape. The main value has the Fermi level at the middle of each method's own gap, and on each side the charge that HSE06 makes stable there, among those found. The cores' own bands keep their filling.", "cell": "A periodic cell of 576 atoms, 13.5 Å long along the line, has two straight dislocations of opposite sign, joined by a ribbon of intrinsic stacking fault. Each lies 16 Å from the nearest other, and the cell was strained to cancel its mean stress, except along the line. The two cores are chemically unlike, and can carry opposite charges, which shifts each one's electrostatic potential. One dislocation takes the defect.", "method": "Plane-wave PAW DFT in our DFT code, at 0 K, with no vibrations or spin–orbit coupling. Every run has a cutoff of 330 eV (the middle of its fade, and below the program's default for many elements), with our DFT code's larger frozen core for As, and Gaussian smearing of 0.01 eV. r²SCAN relaxed the structures, at its own lattice. The values in HSE06 and a dielectric-dependent r²SCAN hybrid (10.7% exact exchange, which is 1/ε∞ in r²SCAN) are single points on those. Each supercell's energy follows our DFT code's search for lower electronic states, magnetic ones included. The reference is a perfect supercell of 576 atoms with the same length along the line. Forces are under 0.02 eV/Å, at the k-point (¼, ¼, ¼). Charged cells have Kumagai and Oba's correction, with r²SCAN's static permittivity (a mean of 9.4), and the two cells are aligned by the potential at the atoms farthest from the cores. A charge counts only where our own test finds its carriers bound to the defect, and not spread through the cell or along a core. A carrier that only a hybrid's own relaxation would trap is missed.", "search": "At the core the learned potential PET-MAD made 68 relaxations, from unlike sites and from random leaps. At each charge of the main search another learned potential relaxed 47 starts. DFT relaxed 19 structures: the lowest of those and some sites picked for their strain or bonding, and at other charges its own lowest and some with a bond opened. The perfect crystal was searched likewise, with 3 in DFT.", "known_errors": "This kind of calculation missed its small check against measurements. In Si, r²SCAN binds neutral O 44% and neutral B 90% more strongly than measured, and neutral Au 53% more weakly, though measurements average over sites. A weaker check of sites, mostly against images of nitride alloys, passed with 9 of 10: in eight cases in GaN, AlN and diamond (four from one experiment) r²SCAN puts the solute on the observed side of the core, as its size alone would, and in GaN it picks the dislocation that gathers more Al, but not the one that gathers more Mg. Binding energies in other hosts, and the charge levels, are unchecked. In 15 repeats, a cell with 1.8 times the atoms changed r²SCAN's binding by 0.025 eV (3%) on average, and by up to 0.08 eV (20%) for a charged dopant in GaAs. In 5, a longer line changed it by 0.016 eV (1%) on average. In 29 random cases, two searches from different seeds, one twice as wide and neither with exchanges of atoms, gave main values within 0.05 eV in 25. For a vacancy and an interstitial in SiC they differed by 0.6 and 0.7 eV (19 and 66%). In 6 cases the energy at some charge differed by over 0.1 eV, so the other charges and the levels are less sure. On 67 bindings in 14 semiconductors, r²SCAN in VASP differed by 0.024 eV (2%) on average, and at most by 0.18 eV (43%), for Cu in InP. That leaves out five in which VASP ended in another spin state, and those in which it gave no value. In 58 tests of r²SCAN, PBEsol and RPBE on small cells, these settings gave forces within 0.5% of those at 600 eV with the default cores.", "doubts": ["Some of these results are doubtful; see the notes after them."], "charge": {"at_the_core": 0, "in_the_perfect_crystal": 0}, "binding_energy_eV": {"r²SCAN": 1.28, "HSE06": 1.29, "dielectric-dependent r²SCAN hybrid": 1.29}, "by_charge": {"+2": {"r²SCAN at the core": "leaves holes in a band", "r²SCAN in the perfect crystal": "leaves holes in a band"}, "0": {"r²SCAN at the core": "4 As at 2.43–2.48 Å, 0.0 μB", "r²SCAN in the perfect crystal": "4 As at 2.41–2.42 Å, 0.0 μB", "binding_eV": {"r²SCAN": 1.28, "HSE06": 1.29}}, "−1": {"r²SCAN at the core": "4 As at 2.43–2.53 Å, 1.0 μB, but not stable while the clean core is neutral, so the core itself may hold these carriers", "r²SCAN in the perfect crystal": "not calculated"}, "−2": {"r²SCAN at the core": "4 As at 2.43–2.48 Å, 0.0 μB, but not stable while the clean core is neutral, so the core itself may hold these carriers", "r²SCAN in the perfect crystal": "leaves electrons in a band"}}, "charge_levels": {"about": "Transitions between the charges that count, in eV above the perfect crystal's valence edge, so with no shallow, hydrogen-like ones. HSE06 has only the charges that r²SCAN makes stable in or near its gap, at the core or in the crystal. The core's are given only within the window in which the clean core stays neutral, as judged by the clean array's bands and by opening a bond to trap two carriers.", "r²SCAN": {"crystal's_gap": 1.4, "in_the_perfect_crystal": "none found", "window": [0.11, 0.7], "at_the_core": "none found", "binding_eV_with_the_Fermi_level_at_the_window's_ends": [1.28, 1.28]}, "HSE06": {"crystal's_gap": 1.84, "in_the_perfect_crystal": "none found", "window": [0.12, 1.16], "at_the_core": "none found", "binding_eV_with_the_Fermi_level_at_the_window's_ends": [1.29, 1.29]}}, "by_place": {"about": "r²SCAN's binding at each unlike place that it relaxed, with the charge 0 there and in the perfect crystal.", "columns": ["x from the core's middle (Å)", "y", "the clean site's volume (% over the crystal's)", "nearest atoms", "binding (eV)"], "rows": [[0.4, 2.7, 6.0, "4 As at 2.43–2.48 Å", 1.28], [0.4, 2.7, 6.9, "4 As at 2.43–2.47 Å", 1.28], [-1.8, 0.1, -0.2, "4 As at 2.43–2.49 Å", 0.9], [1.6, 0.0, 6.2, "4 As at 2.42–2.49 Å", 0.77], [-2.6, 2.8, 0.8, "4 As at 2.44–2.46 Å", 0.77], [-6.9, -8.3, 0.0, "4 As at 2.41–2.42 Å", 0.0, "between the dislocations"], [0.9, -5.7, -3.1, "4 As at 2.39–2.40 Å", -0.73]]}, "structures_in_r²SCAN": {"about": "Of the main states. Atoms are given in Å from the guest, with z along the line, and at the core y normal to {111}. The crystal's nearest neighbours are 2.07 Å apart. A Löwdin charge depends on its basis, and suits only a comparison of the two places.", "clean_core": {"period_ang": 6.77, "in_6.77_ang_of_line": {"rings_of_3_4_5_or_7_atoms": {"5": 3}, "atoms_without_their_four_usual_neighbours": {"As bonded to 1 As and 3 B": 2}}, "shortest_and_longest_bonds_ang": {"B–As": [2.01, 2.19], "As–As": [2.6, 2.6]}, "least_and_greatest_bond_angle_deg": [93, 125]}, "at_the_core": {"ang_from_the_core's_middle": 2.7, "side": "away from the extra half-plane (stretched)", "clean_site's_Voronoi_volume_percent_over_the_crystal's": 6.0, "clean_site's_neighbours": {"As": 4}, "nearest_atoms": "4 As at 2.43–2.48 Å", "ang_off_its_site": 0.15, "host_atoms_that_moved_over_0.3_bonds": 0, "Lowdin_charge_e": 0.16, "moment_added_to_the_cell_muB": 0.0, "atoms": ["In 0.00 0.00 0.00", "As 1.28 -0.72 -1.94", "As 0.07 2.46 -0.18", "As -2.31 -0.70 -0.52", "As 1.35 -0.75 1.94", "B -3.04 0.11 1.25", "B 0.11 0.02 3.34", "B 1.33 -2.73 -1.39", "B -0.94 2.95 1.51", "As -1.94 -0.61 2.91", "B 0.08 0.04 -3.56", "B 3.16 0.09 -1.68", "B 2.09 2.94 -0.07", "As -0.48 -3.53 -0.70", "B -0.94 2.94 -1.94", "B 3.21 0.09 1.79", "B -2.35 -2.74 -0.77"]}, "in_the_perfect_crystal": {"nearest_atoms": "4 As at 2.41–2.42 Å", "ang_off_its_site": 0.01, "host_atoms_that_moved_over_0.3_bonds": 0, "Lowdin_charge_e": 0.17, "moment_added_to_the_cell_muB": 0.0, "relaxation_volume_from_the_cell's_pressure_ang3": 24.1, "atoms": ["In 0.00 0.00 0.00", "As 1.15 -0.81 1.96", "As 1.15 -0.81 -1.96", "As -2.28 -0.81 0.00", "As 0.01 2.42 0.00", "B 0.02 -0.01 3.46", "B 0.02 -0.01 -3.46", "B -3.01 -0.01 1.73", "B -3.01 -0.01 -1.73", "B -0.99 2.84 1.73", "B -0.99 2.84 -1.73", "B -2.01 -2.84 0.00", "B 2.01 2.84 0.00", "B 1.02 -2.84 1.74", "B 3.02 -0.01 1.74", "B 3.02 -0.01 -1.74", "B 1.02 -2.84 -1.74"]}}, "notes_on_the_results": {"doubts": ["In r²SCAN the clean cell would itself take up charge at that Fermi level, so the neutral line isn't the true reference there."]}, "run_times": ["r²SCAN relaxation of the host alone in the dipole's cell, with a search for lower electronic states, in our DFT code (576 atoms): 33 s on one H100.", "a search of a defect's sites and shapes, with the learned potential PET-MAD, 2 runs (576 atoms): 172 to 222 s each on 16 vCPUs (AMD EPYC, Intel Xeon).", "r²SCAN relaxation of the defect in the dipole's cell, with a search for lower electronic states, in our DFT code, 19 runs (576 atoms): 21 to 63 s each on one H100.", "relaxations with a learned potential, and not DFT, 7 runs (576 atoms): 3 to 22 s each on one shared H100.", "r²SCAN relaxation of the host after the guest has left, in the dipole's cell, with a search for lower electronic states, in our DFT code, 2 runs (576 atoms): 21 to 34 s each on one H100.", "HSE06 single point of the defect in the dipole's cell, with a search for lower electronic states, in our DFT code, 2 runs (576 atoms): 37 to 40 s each on one H100.", "HSE06 single point of the host alone in the dipole's cell, with a search for lower electronic states, in our DFT code (576 atoms): 39 s on one H100.", "r²SCAN relaxation of carriers that the clean core traps, in the dipole's cell, with a search for lower electronic states, in our DFT code, 2 runs (576 atoms): 25 to 28 s each on one H100.", "HSE06 single point of carriers that the clean core traps, in the dipole's cell, with a search for lower electronic states, in our DFT code (576 atoms): 38 s on one H100.", "dielectric-dependent r²SCAN hybrid single point of the defect in the dipole's cell, with a search for lower electronic states, in our DFT code (576 atoms): 47 s on one H100.", "dielectric-dependent r²SCAN hybrid single point of the host alone in the dipole's cell, with a search for lower electronic states, in our DFT code (576 atoms): 48 s on one H100.", "r²SCAN relaxation of the host alone in the perfect supercell, with a search for lower electronic states, in our DFT code (576 atoms): 20 s on one H100.", "r²SCAN relaxation of the defect in the perfect supercell, with a search for lower electronic states, in our DFT code, 3 runs (576 atoms): 20 to 25 s each on one H100.", "HSE06 single point of the defect in the perfect supercell, with a search for lower electronic states, in our DFT code (576 atoms): 36 s on one H100.", "HSE06 single point of the host alone in the perfect supercell, with a search for lower electronic states, in our DFT code (576 atoms): 38 s on one H100.", "dielectric-dependent r²SCAN hybrid single point of the defect in the perfect supercell, with a search for lower electronic states, in our DFT code (576 atoms): 53 s on one H100.", "dielectric-dependent r²SCAN hybrid single point of the host alone in the perfect supercell, with a search for lower electronic states, in our DFT code (576 atoms): 47 s on one H100."]}